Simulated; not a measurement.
{"formula": "La5Rh4", "space_group": "Pnma", "property": "electric field gradients and quadrupole couplings", "method": {"name": "r²SCAN", "program": "dft", "known_error": "In our tests on 74 crystals, 83 quadrupole couplings of various elements lay typically 10% from the measured ones, and within 25% four times in five, though small ones can be far off."}, "notes": ["The gradients are for atoms at rest. Vzz is the tensor's principal value of largest size. A coupling is the size of eQVzz/h, for the isotope's tabulated quadrupole moment Q (Stone, IAEA, INDC(NDS)-0833, 2021). A site's number counts its element's sites in the structure's order."], "caution": "Some of these results are doubtful; see the notes after them.", "structure": {"cell": {"a": 7.585, "b": 15.257, "c": 7.737}, "sites": [["La", "4c", 0.1841, 0.25, 0.0277], ["La", "8d", 0.0156, 0.5896, 0.6825], ["La", "8d", 0.1629, 0.623, 0.1658], ["Rh", "4c", 0.0306, 0.25, 0.6117], ["Rh", "4c", 0.2879, 0.25, 0.3587], ["Rh", "8d", 0.1869, 0.0365, 0.9667]], "relaxed_in": "r²SCAN", "starting_structure": "a calculated one from the Materials Project"}, "values": {"sites": {"La1": {"Vzz_1e21_V_per_m2": 4.61, "asymmetry": 0.11, "Vzz_axis": "towards a neighbouring Rh", "isotope": "139La", "quadrupole_coupling_size_MHz": 22.9, "highest_NQR_line_MHz": 4.91}, "La2": {"Vzz_1e21_V_per_m2": -4.44, "asymmetry": 0.39, "Vzz_axis": "towards a neighbouring Rh", "isotope": "139La", "quadrupole_coupling_size_MHz": 22.1, "highest_NQR_line_MHz": 4.66}, "La3": {"Vzz_1e21_V_per_m2": 4.37, "asymmetry": 0.85, "Vzz_axis": "at 50° to its shortest bond (to Rh)", "isotope": "139La", "quadrupole_coupling_size_MHz": 21.8, "highest_NQR_line_MHz": 4.31}, "Rh1": {"Vzz_1e21_V_per_m2": -9.81, "asymmetry": 0.52}, "Rh2": {"Vzz_1e21_V_per_m2": -11.3, "asymmetry": 0.84}, "Rh3": {"Vzz_1e21_V_per_m2": 6.37, "asymmetry": 0.74}}}, "ground_state": {"method": "r²SCAN", "program": "dft", "energy_above_hull_meV_per_atom": 27, "magnetic_order": "none"}, "notes_on_the_results": {"notes": ["At Rh1, Rh2 and Rh3, a coarser mesh of k-points may change the gradient by up to a quarter, or by 0.04 × 10²¹ V/m² where it is small.", "Where the asymmetry is near 1, Vzz's sign and axis say little."]}, "run_times": {"this_property": ["r²SCAN single point with electric field gradients, 2 runs (36 atoms): 47 s (64 k-points) and 95 s (144 k-points) on 16 vCPUs (AMD EPYC)."]}}